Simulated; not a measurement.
{"formula": "FeSe2", "space_group": "Pnnm", "property": "sound speeds, the Debye temperature, and rough estimates of the thermal conductivity", "method": {"name": "Christoffel's equation for sound, starting from the crystal as relaxed in r²SCAN", "program": "VASP 6.6.1", "run_in": "r²SCAN", "by_quantity": ["Debye temperature, longitudinal speed of sound, transverse speed of sound: r²SCAN, from the elastic constants"], "in_general": "The elastic constants, from strained cells in the ground state's own method, give the speeds and the Debye temperature. Cahill's model gives the conductivity of a glass, and Slack's formula a rough one for the crystal, with no scattering calculated and the anharmonicity guessed from Poisson's ratio. In our test on 51 measured crystals, with r²SCAN's elastic constants, Slack's was typically off by a factor of 2.6, either way. The ground state's own program gives the stresses. Our own scripts fit the elastic constants to them, and apply the published formulas."}, "values": {"longitudinal_sound_speed_of_a_polycrystal_in_km/s": 6.02, "shear_sound_speed_of_a_polycrystal_in_km/s": 3.77, "Debye_mean_of_the_sound_speeds_in_km/s": 4.13, "highest_sound_speed_in_any_direction_in_km/s": 6.57, "lowest_sound_speed_in_any_direction_in_km/s": 3.31, "acoustic_impedance_of_a_polycrystal_in_MRayl": 43.4, "Debye_temperature_from_the_elastic_constants_in_K": 484, "least_lattice_thermal_conductivity_at_300_K_by_Cahill's_model_in_W/(m_K)": 1.01, "lattice_thermal_conductivity_at_300_K_by_Slack's_formula_in_W/(m_K)": 47.3}, "structure": {"cell": {"a": 4.781, "b": 5.756, "c": 3.582}, "sites": [["Fe", "2a", 0, 0, 0], ["Se", "4g", 0.2136, 0.3696, 0]], "relaxed_in": "r²SCAN", "starting_structure": "a measured one from the Crystallography Open Database"}, "notes_on_the_results": {"notes": ["Sound, from the elastic constants by VASP's r²SCAN: in a polycrystal 6.02 km/s lengthwise and 3.77 in shear, from a bulk modulus of 125 GPa, a shear modulus of 102 GPa and a density of 7.20 g/cm³. Its acoustic impedance is 43.4 MRayl.", "The three waves' speeds in km/s are 5.87, 4.03 and 3.92 along a; 6.57, 4.03 and 3.31 along b; 5.84, 3.92 and 3.31 along c. Over all directions they range from 3.31 to 6.57.", "Debye temperature: 484 K, from a mean speed of 4.13 km/s, which is over the single crystal's directions and weights the slowest waves most.", "Cahill's model gives 1.01 W/(m K) at 300 K for the conductivity that its lattice would have as a glass, which is roughly the least that it could have.", "Slack's formula gives 47 W/(m K) at 300 K, for 6 atoms in the primitive cell and a Grüneisen parameter of 1.21, which is only guessed from Poisson's ratio, 0.18. No scattering of phonons was calculated."]}, "run_times": {"this_calculation": ["The learned potential PET-OMat, finite-difference Hessian to precondition DFT's relaxation, 6 runs (6 atoms): 8 to 16 s each on 4 vCPUs, summing to 86 s.", "VASP, r²SCAN relaxation in a fixed cell for the elastic constants, 6 runs (6 atoms, 480 k-points): from 2.2 min to 5.8 min (both of those: 3 steps) on 16 vCPUs, summing to 27 min.", "Together these used 7.3 vCPU-hours."]}}